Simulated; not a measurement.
{"formula": "CsK2Mn(PO4)2", "space_group": "C2/m", "property": "effective masses", "method": {"name": "r²SCAN+U without spin–orbit coupling or phonons, as the bare bands' conductivity masses, averaged over each edge's carriers at 300 K", "program": "The DFT code and BoltzTraP2 26.3.1"}, "notes": ["A carrier's mass is the harmonic mean over directions.", "The distance to the next band is the least at one k-point, among the states within 0.1 eV of the edge.", "The masses are averaged over magnetic domains.", "The moments are held in their order, which a real crystal may have lost at 300 K. Another order, even of nearly the same energy, can halve or double a heavy mass.", "Values are capped at 50 mₑ. A heavier mass is only rough, and the interpolation's noise can make it far too light.", "These masses can depend strongly on the U, and with the same U two codes differed by a quarter in one of our tests. Real carriers in such a crystal may hop as small polarons, which are left out.", "The remaining notes are on the crystal's structure and ground state.", "In our tests on oxides, the gap in r²SCAN with a U missed measured ones by 0.5 eV on average, and was about as often too wide as too narrow.", "r²SCAN+U can choose the wrong magnetic order, or give one to a crystal that really has none."], "caution": "Some of these results are doubtful; see the notes after them.", "values": {"electron_mass_mₑ": 47, "electron_masses_by_direction_mₑ": {"at 13° from [101]": 26, "along b": 43, "at 3° from [10−1]": "over 50"}, "electron_density_of_states_mass_mₑ": 21, "effective_density_of_conduction_states_at_300_K_per_cm3": 2.4e+21, "distance_to_the_next_conduction_band_of_its_spin_eV": 2.19, "hole_mass_mₑ": 12, "hole_masses_by_direction_mₑ": {"at 12° from the normal to the bc plane": 7.6, "along b": 14, "at 12° from c": 19}, "hole_density_of_states_mass_mₑ": 8.9, "effective_density_of_valence_states_at_300_K_per_cm3": 6.6e+20, "distance_to_the_next_valence_band_of_its_spin_eV": 0.01}, "structure": {"cell": {"a": 9.59, "b": 5.258, "c": 7.948, "beta": 91.5}, "sites": [["Cs", "2a", 0, 0, 0], ["K", "4i", 0.3124, 0, 0.752], ["Mn", "2c", 0, 0, 0.5], ["P", "4i", 0.3532, 0, 0.2995], ["O", "4i", 0.2212, 0, 0.4012], ["O", "4i", 0.3233, 0, 0.1106], ["O", "8j", 0.0552, 0.2589, 0.6617]], "relaxed_in": "r²SCAN+U (U = 1.7 eV on Mn)", "starting_structure": "a calculated one from the Open Quantum Materials Database"}, "ground_state": {"method": "r²SCAN+U", "program": "dft", "energy_above_hull_meV_per_atom": 0, "magnetic_order": "antiferromagnetic"}, "notes_on_the_results": {"notes": ["Electrons: 25.6 mₑ at 13° from [101], 42.9 along b and 830 at 3° from [10−1], with a harmonic mean of 47.2. Their density-of-states mass, with all bands and valleys, is 20.8 mₑ. At the edge's own wavevector, the next band of its spin lies 2.26 eV higher. Among the states within 0.1 eV of the edge, that vertical distance falls to about 2.19 eV.", "The gap of these bands, 2.00 eV, is well under HSE06's, 3.47, but HSE06 can overstate the gaps of such compounds, so either may be the nearer.", "The magnetic cell is twice as large as the crystal's primitive cell. That folds the bands, so the next band can be the same one, brought from another wavevector."], "on_the_method": {"known_error": "We have no test on magnets or on bands as narrow as its electrons' and holes', whose masses depend strongly on the functional and the U, and whose real carriers often hop as small polarons."}}, "run_times": {"this_property": ["r²SCAN+U single point with band energies, 5 runs (28 atoms, 96 k-points, spin-polarised): from 31 s (bands at 82 k-points) to 6.3 min (bands at 308 k-points) on 16 vCPUs, summing to 16 min.", "BoltzTraP2, band interpolation and Boltzmann transport (28 atoms, 20 bands, 364 irreducible k-points): 16 s on 4 vCPUs (AMD EPYC).", "Together these used 4.2 vCPU-hours."]}}